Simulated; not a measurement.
{"formula": "EuAg2SnS4", "space_group": "I222", "property": "magnetic ground state among collinear orders", "method": {"name": "r²SCAN", "program": "dft", "known_error": "On compounds whose moments are Eu's in our tests, it told rightly whether a magnet has a net moment or is an antiferromagnet in 40 of 65, gave a net moment to 25 of the 51 antiferromagnets, and gave moments to all 6 that have no magnetic order. Its competing phases and elements may have used any of our builds. Put on one zero, their energies agreed within 0.13 meV per atom in nine of ten, but about one magnetic run in fifty ended in another state."}, "notes": ["The moments are spins alone, and a site's is that within a sphere whose radius is about 0.4 of its atom's shortest bond.", "The values with spin–orbit coupling rest on a further run, with no atom moved and the spins started along c. All the others leave it out.", "r²SCAN can make the volume of a compound of divalent Eu 5% too small.", "r²SCAN puts europium's filled 4f states too high, so the real gap may be much wider than r²SCAN's.", "The ground state's two gaps alone don't show whether spin–orbit coupling has inverted the bands.", "With spin–orbit coupling a gap in r²SCAN is usually too narrow, unless the bands are inverted, so it needn't be nearer the real one than the gap without."], "caution": "Some of these results are doubtful; see the notes after them.", "structure": {"cell": {"a": 6.927, "b": 7.088, "c": 7.686}, "sites": [["Ag", "4i", 0, 0, 0.3063], ["Eu", "2b", 0.5, 0, 0], ["Sn", "2d", 0, 0.5, 0], ["S", "8k", 0.2018, 0.3049, 0.1801]], "relaxed_in": "r²SCAN", "starting_structure": "a calculated one from the Open Quantum Materials Database"}, "values": {"magnetic_order": "antiferromagnetic", "kind_of_order_is_decided_in_this_method": false, "net_moment_μB_per_formula_unit": 0.0, "site_moments_μB": {"Eu": [6.9, -6.9]}, "with_spin_orbit": {"sizes_of_spin_moments_μB": {"Eu": 6.87}}, "without_it_on_the_same_k_points": {"sizes_of_spin_moments_μB": {"Eu": 6.9}}, "list_of_orders": [{"order": "the ground state's order (spins opposed in all of the Eu–Eu pairs at 6.27 Å, none at 6.93 Å and none at 7.09 Å)", "energy_meV_per_magnetic_atom": -0.6}, {"order": "spins opposed in half of the Eu–Eu pairs at 6.27 Å, all at 6.93 Å and all at 7.09 Å", "energy_meV_per_magnetic_atom": -0.3}, {"order": "spins opposed in half of the Eu–Eu pairs at 6.27 Å, all at 6.93 Å and none at 7.09 Å", "energy_meV_per_magnetic_atom": -0.2}, {"order": "spins opposed in half of the Eu–Eu pairs at 6.27 Å, none at 6.93 Å and all at 7.09 Å", "energy_meV_per_magnetic_atom": -0.2}, {"order": "parallel spins", "energy_meV_per_magnetic_atom": 0}]}, "ground_state": {"method": "r²SCAN", "program": "dft", "energy_above_hull_meV_per_atom": 42}, "notes_on_the_results": {"notes": ["By their coarse meshes of k-points, the list's energies can be several meV off.", "The lowest orders that were compared lie within 1 meV per magnetic atom of each other, so in this method the crystal would order only below about 10 K, if at all, unless other pairs of spins couple more strongly.", "The magnetic order is undecided, since the lowest states are too close to rank with confidence. One of them has a net moment of 7.0 μB per formula unit, and the values are for another. Spins are opposed in all of the Eu–Eu pairs at 6.27 Å and in none at 6.93 Å. The spins form alternating (001) layers, 3.8 Å apart. The pairs that S bridges at over 140° are Eu–S–Eu at 6.27 Å (153°), all opposed. With its spins parallel, the net moment is 7.00 μB per formula unit, which counts the spin outside the spheres too.", "This is the lowest state found from five collinear starts. The list's distances and energies, per Eu, are from rougher runs with fewer k-points, on the structure relaxed from parallel spins. With the full k-points, and relaxed only where that promised a gain, this state lies 0.6 meV per Eu below parallel spins. Relaxing this order promised next to no gain, so its structure is the one to which the parallel start relaxed."]}}